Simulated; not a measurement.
{"material": "amorphous Ge₄₄Zr₃₁Nb₁₈Si₇ oxide", "nominal_atomic_percent": {"Ge": 14.24, "Nb": 5.83, "O": 67.64, "Si": 2.27, "Zr": 10.03}, "how_its_cells_were_made": "The learned potential PET-MAD-S 1.6 cooled 6 melts of about 100 atoms (starting temperature 3500 to 4200 K) at 76 to 92 K/ps, with its pressure corrected to DFT's, to 45% of their starting temperature, and then to 300 K in a few ps. VASP, in r²SCAN+rVV10 without spin, then relaxed each glass's atoms and volume at 0 K. Springs kept the hot anions from pairing. So fast a quench leaves more disorder than a real glass has, and the composition may really crystallise or unmix.", "cell": "Number 3 of 6. One cell's values scatter about the glass's.", "atoms_in_the_cell": {"Ge": 14, "Nb": 6, "O": 67, "Si": 2, "Zr": 10}, "structure": {"method": "A learned potential's quench, last relaxed in r²SCAN+rVV10 by our DFT code.", "cubic_cell_side_angstrom": 11.255, "positions_angstrom": {"Ge": [[5.54, 0.7, 10.67], [8.35, 2.01, 0.42], [7.63, 1.69, 3.31], [7.85, 0.82, 6.64], [10.78, 6.94, 6.96], [10.08, 3.55, 3.62], [11.13, 5.9, 1.98], [5.06, 6.77, 6.63], [1.63, 10.68, 0.03], [3.84, 1.92, 8.41], [3.81, 4.91, 4.53], [5.04, 2.03, 5.63], [0.88, 5.44, 4.86], [1.91, 2.81, 10.74]], "Nb": [[8.1, 5.38, 8.39], [6.52, 5.16, 0.4], [1.24, 0.96, 3.08], [2.89, 8.13, 3.29], [10.82, 9.26, 2.01], [11.02, 8.88, 9.53]], "O": [[0.32, 1.71, 8.42], [10.86, 8.54, 7.65], [5.17, 5.43, 5.53], [4.46, 3.14, 4.38], [4.1, 9.46, 3.6], [9.09, 8.98, 5.84], [7.98, 3.73, 7.82], [1.03, 11.2, 4.52], [6.7, 8.52, 0.66], [6.29, 2.49, 2.57], [9.73, 4.8, 9.26], [10.68, 4.46, 5.0], [1.1, 8.64, 3.07], [7.07, 0.13, 3.8], [10.1, 7.34, 2.22], [2.27, 4.52, 5.33], [2.97, 1.43, 2.89], [4.06, 8.12, 9.6], [3.88, 4.87, 2.76], [1.59, 1.19, 11.22], [4.62, 0.4, 5.26], [1.5, 7.62, 9.18], [5.67, 10.22, 10.47], [6.91, 8.63, 3.64], [4.59, 1.36, 0.65], [4.28, 2.81, 7.0], [9.04, 6.64, 7.14], [9.06, 9.34, 1.07], [5.59, 8.39, 6.1], [1.17, 10.53, 9.48], [0.29, 7.03, 5.39], [10.31, 7.28, 10.11], [9.7, 10.12, 9.85], [0.48, 10.81, 7.0], [1.16, 5.79, 3.15], [0.54, 9.18, 0.19], [0.55, 3.71, 10.14], [3.29, 7.52, 1.57], [8.58, 1.22, 8.17], [8.82, 1.45, 1.99], [3.26, 6.84, 4.53], [8.56, 2.94, 4.16], [10.11, 10.1, 3.43], [7.33, 0.68, 11.03], [3.18, 10.04, 0.41], [3.17, 3.01, 9.55], [5.04, 6.5, 0.25], [2.78, 5.73, 9.99], [3.56, 6.68, 7.53], [7.55, 3.52, 0.25], [6.79, 2.03, 5.89], [0.71, 10.97, 1.7], [6.97, 10.52, 6.55], [5.36, 1.31, 9.05], [6.59, 6.54, 7.5], [7.34, 6.0, 1.83], [2.49, 3.57, 0.95], [0.42, 5.66, 7.72], [4.94, 4.1, 0.58], [2.75, 0.64, 7.99], [9.29, 0.63, 5.64], [0.1, 2.43, 3.23], [7.63, 8.79, 8.94], [0.91, 5.99, 0.59], [7.18, 5.76, 10.01], [9.72, 2.0, 10.66], [10.01, 4.57, 2.17]], "Si": [[3.01, 7.05, 9.03], [1.16, 0.35, 8.18]], "Zr": [[0.43, 5.71, 9.77], [7.88, 7.93, 2.18], [5.8, 10.11, 4.7], [10.48, 10.36, 5.52], [4.63, 8.63, 0.12], [9.87, 2.65, 8.85], [7.58, 8.48, 7.02], [3.29, 5.5, 0.78], [7.82, 9.79, 10.63], [4.37, 2.76, 2.15]]}}, "density": {"method": "The volume that VASP's r²SCAN+rVV10 gave after the learned potential's quench.", "known_error": "It was 4% from the measured density (root mean square) in 45 oxide glasses and dense films.", "g_per_cm3": 4.21}, "thermal_conductivity": {"method": "Calculated by the harmonic theory of Allen and Feldman, in r²SCAN+rVV10 without spin, by our plane-wave PAW DFT code. That relaxed the cell's atoms again at its volume, to 0.003 eV/Å, and found its force constants by perturbation theory, at 500 eV and Γ. They were interpolated to 4×4×4 wavevectors, with the long-ranged forces of the Born charges. A mode's diffusivity sums its couplings to the others by the heat flux, and we gave that sum's delta function a Gaussian's standard deviation of 1.1 meV, which is four spacings of the lower half of the modes. The modes have Bose–Einstein statistics, and the structure is frozen at every temperature. Anharmonicity, the long free paths of sound waves, any electrons' heat and a film's interfaces are left out.", "known_error": "It usually reads low, and it failed its check on films. For about 55 bulk oxide glasses at room temperature, it gave a median 0.8 of the measured value, and 0.65 to 1.1 for eight in ten. About a quarter of those were measured as diffusivities, which we multiplied by our own heat capacities. For 19 oxide and nitride films the median was 0.8 too, but that range was 0.5 to 1.6, and it predicted the changes between one laboratory's films no better than assuming none. In–Zn and In–Ga–Zn oxides read 0.45 to 0.75, and no oxide of Hf or Zr could be checked. Other temperatures are nearly unchecked, and the cold values can be much lower still, as Si₃N₄'s was at 100 K.", "cautions": ["Some of these results are doubtful; see the notes after them."], "at_300_k_w_per_m_k": 0.76, "along_x_y_and_z_at_300_k_w_per_m_k": [0.786, 0.778, 0.715], "by_temperature_w_per_m_k": {"100 K": 0.427, "150 K": 0.564, "200 K": 0.653, "250 K": 0.714, "300 K": 0.76, "400 K": 0.819, "500 K": 0.854, "600 K": 0.876}, "notes_on_the_results": {"cautions": ["In this cell, some interpolated modes away from Γ are imaginary, and are left out."]}}, "dielectric_response": {"method": "Perturbation theory in r²SCAN+rVV10 by our DFT code, on a shifted 2×2×2 mesh, with the ions' part from the harmonic modes at Γ. One soft mode can dominate that part in a cell.", "known_error": "These weren't themselves checked against measurements. In 356 oxide cells both constants were a median 2% above those of a method in VASP, whose static constant erred by about 25% against measured oxides. That one was 1.6 to 1.8 times too high for five of nine films with much La or Zr, and only 0.4 to 0.6 of the four highest measured constants, those of Nb₂O₅, SrTa₂O₆, LaLuO₃ and a bismuth borate.", "electronic_dielectric_constant": 3.49, "static_dielectric_constant": 11.2, "mean_born_charges_e": {"Ge": 3.65, "Nb": 5.3, "O": -2.09, "Si": 3.75, "Zr": 4.96}}, "run_times": ["r²SCAN+rVV10 relaxation, perturbation theory with a field and Allen–Feldman sums in our DFT code (99 atoms): 558 s on 16 vCPUs (AMD EPYC)."]}